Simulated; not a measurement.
{"formula": "TaMn3Ni12", "space_group": "P4/mmm", "property": "Bader charges", "method": {"name": "r²SCAN, with Bader's analysis of the density", "program": "our DFT code", "known_error": "In our tests on over 100 crystals, our DFT code's and VASP's mean charges of an element differed by 0.01 e in the median, and by about 0.3 e at most, in perchlorates, where our DFT code's match a calculation with all the electrons."}, "notes": ["Sites are numbered by element in the order of the structure's list, and are given only where an element's atoms differ by 0.05 e or more.", "A Bader charge is not an oxidation state: in a salt it's usually smaller, and in an alloy it also counts how the atoms share the space.", "Our own script averages the atoms' charges, and gives any maximum of the density on a bond between two like atoms of a non-metal or metalloid to those atoms.", "Electrons between the atoms, as in an electride, count as an atom's unless the density has a maximum there.", "The values leave out spin–orbit coupling.", "The remaining notes are on the crystal's structure and ground state.", "r²SCAN can give a metal moments that are too large, or that the real one lacks, and can choose the wrong order."], "caution": "The crystal's structure or ground state is in some doubt; see the notes after the results.", "structure": {"cell": {"a": 3.581, "c": 14.233}, "sites": [["Ta", "1a", 0, 0, 0], ["Mn", "1b", 0, 0, 0.5], ["Mn", "2g", 0, 0, 0.2555], ["Ni", "1c", 0.5, 0.5, 0], ["Ni", "1d", 0.5, 0.5, 0.5], ["Ni", "2h", 0.5, 0.5, 0.2512], ["Ni", "4i", 0, 0.5, 0.1277], ["Ni", "4i", 0, 0.5, 0.3768]], "relaxed_in": "r²SCAN", "starting_structure": "a calculated one from the Alexandria database"}, "values": {"mean_charges_e": {"Ta": 1.36, "Mn": 0.69, "Ni": -0.28}, "charges_of_unlike_sites_e": {"Ni1": -0.45, "Ni2": -0.21, "Ni3": -0.23, "Ni4": -0.34, "Ni5": -0.23}, "mean_basin_volumes_Å3": {"Ta": 12.2, "Mn": 10.2, "Ni": 11.7}}, "ground_state": {"method": "r²SCAN", "program": "our DFT code", "energy_above_hull_meV_per_atom": 8, "magnetic_order": "ferromagnetic", "kind_of_order_is_decided_in_this_method": false}, "notes_on_the_results": {"notes": ["The remaining notes are on the crystal's structure and ground state.", "The magnetic order is undecided, since the lowest states are too close to rank with confidence."]}, "run_times": {"this_property": ["Our DFT code, r²SCAN single point with Bader charges (16 atoms, 1,352 k-points, spin-polarised): 3.9 min on 16 vCPUs (Intel Xeon)."]}}